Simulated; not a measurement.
{"formula": "Ti3O5", "space_group": "P1", "property": "relaxed structure and formation energy", "method": {"name": "r²SCAN+U (U = 1.4 eV on Ti)", "program": "dft", "known_error": "On oxides and halides with a U in our tests, it missed measured formation enthalpies by 0.03 eV per atom and volumes by 1% on average."}, "notes": ["A learned potential took the relaxation's first steps, and DFT finished it. No distortion of lower symmetry was looked for, except any that an order of spins or orbitals brings, so the crystal may be unstable against one.", "The hull is built from a list of measured and predicted phases of these elements, in the same method. Most of those were relaxed by a learned potential and then loosely by DFT, which in a few left the potential's cell as it was.", "The energies of the metals with a U, and of O₂, F₂ and Cl₂, each have a shift that is fitted to measured formation enthalpies.", "A label such as Ti1 counts that element's sites, in the structure's order.", "The formation energy is relative to Ti's fitted energy and O₂'s fitted energy.", "Its gap is called direct or indirect in the zone of the magnetic cell, which is twice as large as the crystal's primitive cell and folds its bands.", "In our tests on six oxides and oxyhalides of Ti or V with one d electron, the gap in r²SCAN with a U was 0.1 to 0.7 eV too narrow in three, but about 0.8 too wide in the three whose measured gaps are only 0.1 to 0.2 eV.", "r²SCAN+U can choose the wrong magnetic order, or give one to a crystal that really has none.", "A U can give moments to a compound with one d electron that really has none, as it does the metal SrVO₃, and VO₂, whose ions really pair.", "With a U, an order of the d orbitals can distort a crystal far more than it really does."], "caution": "Some of these results are doubtful; see the notes after them.", "structure": {"cell": {"a": 3.82, "b": 5.309, "c": 9.997, "alpha": 90.74, "beta": 90.08, "gamma": 110.86}, "sites": [["Ti", "1a", 0, 0, 0], ["Ti", "1a", 0.0022, 0.006, 0.3739], ["Ti", "1a", 0.2737, 0.5471, 0.8732], ["Ti", "1a", 0.2776, 0.5465, 0.4974], ["Ti", "1a", 0.3276, 0.659, 0.1865], ["Ti", "1a", 0.9414, 0.8871, 0.6855], ["O", "1a", 0.0745, 0.1655, 0.5519], ["O", "1a", 0.0943, 0.1901, 0.8189], ["O", "1a", 0.1799, 0.3534, 0.3154], ["O", "1a", 0.1875, 0.3722, 0.0502], ["O", "1a", 0.3646, 0.733, 0.6936], ["O", "1a", 0.4377, 0.8744, 0.0079], ["O", "1a", 0.4532, 0.9068, 0.3669], ["O", "1a", 0.825, 0.6502, 0.5013], ["O", "1a", 0.8248, 0.6502, 0.865], ["O", "1a", 0.9045, 0.8129, 0.1926]], "relaxed_in": "r²SCAN+U (U = 1.4 eV on Ti)", "before_relaxation": {"source": "a calculated one from the Materials Project", "space_group": "C2/m", "cell": {"a": 9.781, "b": 3.787, "c": 9.961, "beta": 91.87}, "sites": [["Ti", "4i", 0.1283, 0, 0.0513], ["Ti", "4i", 0.1353, 0, 0.4355], ["Ti", "4i", 0.1971, 0, 0.7563], ["O", "4i", 0.046, 0, 0.8678], ["O", "4i", 0.0519, 0, 0.6133], ["O", "4i", 0.2342, 0, 0.2512], ["O", "4i", 0.3119, 0, 0.5736], ["O", "4i", 0.3226, 0, 0.9393]]}}, "values": {"formation_energy_eV_per_atom": -3.219, "energy_above_hull_meV_per_atom": 0, "band_gap_eV": 0.6, "gap_is_direct": false, "least_direct_gap_eV": 0.7, "density_g_per_cm3": 3.92, "volume_Å3_per_atom": 11.84, "magnetic_order": "antiferromagnetic", "kind_of_order_is_decided_in_this_method": true, "net_moment_μB_per_formula_unit": 0.0, "dimensions_of_bonding": 3, "is_polar": true, "nearest_neighbours_Å": {"Ti–O": 1.83}, "neighbours": {"Ti1, Ti4, Ti5 and Ti6": "6 O at 1.91 to 2.23 Å", "Ti2 and Ti3": "6 O at 1.83 to 2.19 Å", "O1, O2, O3 and O4": "3 Ti at 1.83 to 2.05 Å", "O5, O6, O9 and O10": "4 Ti at 1.98 to 2.18 Å", "O7 and O8": "4 Ti at 1.96 to 2.23 Å"}, "shortest_distances_of_other_pairs_Å": {"Ti–Ti": 2.94}, "lowest_mixture_of_other_formulas": [{"formula": "Ti4O7", "space_group": "P1", "share_of_atoms": 0.688, "formation_energy_eV_per_atom": -3.238, "structure_is_from": "the Materials Project"}, {"formula": "Ti2O3", "space_group": "Immm", "share_of_atoms": 0.312, "formation_energy_eV_per_atom": -3.146, "structure_is_from": "OQMD"}], "energy_above_that_mixture_meV_per_atom": -10}, "measured": ["Measured on Ti3O5 (C2/m): band gap 0.3 eV (single crystal, 295 K, onset of optical conductivity from polarized reflectivity).", "Measured on Ti3O5 (C2/m): band gap 0.14 eV.", "Measured on Ti3O5 (monoclinic, C2/m): density 4.24 g/cm³ (X-ray density).", "Measured on Ti3O5 (C2/m): density 4.21 g/cm³ (298 K).", "Measured on Ti3O5 (β): formation enthalpy -3.17 eV/atom (298 K).", "Measured on Ti3O5 (C2/m): formation enthalpy -2461 kJ/mol.", "Measured on Ti3O5 (α): formation enthalpy -2456 kJ/mol (298 K).", "Measured on Ti3O5 (Cmcm): volume 10.77 Å³/atom (diffraction)."], "notes_on_the_results": {"notes": ["The crystal's structure is within 0.1 Å of space group Cm.", "The crystal's relaxation began in space group C2/m with 16 atoms in the primitive cell, and didn't keep that symmetry.", "Another structure of this formula, one from the Materials Project in space group C2/m, lies 8 meV per atom above the crystal.", "Occupations of the d shells' natural orbitals, out of 1 for each spin, with U = 1.4 eV on Ti: Ti4, majority 0.93, 0.23, 0.20, 0.14, 0.11 and minority 0.21, 0.20, 0.12, 0.10, 0.07; Ti2, majority 0.29, 0.28, 0.25, 0.17, 0.16 and minority 0.29, 0.27, 0.18, 0.15 × 2; Ti3, majority 0.31, 0.29, 0.26, 0.17, 0.15 and minority 0.28, 0.26, 0.16, 0.15, 0.14; Ti1, majority 0.91, 0.23, 0.20, 0.15, 0.10 and minority 0.21, 0.19, 0.13, 0.10, 0.08. Other sites are left out.", "The electrons with a U may settle in several states, and this is the lowest that a search found in this cell. The orbitals with a U have less symmetry than the starting structure, and the atoms were free to follow."]}, "run_times": {"relaxation_and_ground_state": ["r²SCAN+U single point, 6 runs (16 atoms): from 33 s (160 k-points, light settings) to 83 s (48 k-points, spin-polarised) on 4 vCPUs, summing to 5.2 min.", "r²SCAN+U single point, 96 runs (spin-polarised): from 16 s (16 atoms, 108 k-points, light settings) to 8.5 min (32 atoms, 80 k-points, light settings) on 16 vCPUs, summing to 2.0 h.", "r²SCAN+U search for the lowest filling of the orbitals, 3 runs (spin-polarised, light settings): from 65 s (32 atoms, 8 k-points) to 4.4 min (16 atoms, 15 k-points) on 4 vCPUs, summing to 8.4 min.", "r²SCAN+U relaxation, 12 runs: from 2.2 min (16 atoms, 108 k-points, spin-polarised, 6 steps) to 18 min (32 atoms, 60 k-points, spin-polarised, 12 steps) on 16 vCPUs, summing to 2.0 h.", "r²SCAN+U single point with band energies, 2 runs (32 atoms, 96 k-points, spin-polarised): 3.1 min (bands at 61 k-points) and 14 min (bands at 211 k-points) on 16 vCPUs (AMD EPYC).", "Together these used 70 vCPU-hours."]}}